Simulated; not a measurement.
{"formula": "Bi7O5F11", "space_group": "C2", "property": "surface energy and band edges", "of": {"face": "(3 1 0)", "terminations": ["half a plane of F, with BiF (out of Bi2OF) at 1.05 Å, F at 1.38 Å, half a plane of F at 1.65 Å, Bi (out of BiF) at 1.83 Å, O at 2.26 Å, BiO (out of Bi2O) at 2.45 Å and BiO at 3.09 Å beneath it as cut", "Bi (out of Bi2O), with F at 0.26 Å, F (out of BiF) at 0.50 Å, half a plane of F at 0.77 Å, BiO (out of Bi2OF) at 1.35 Å, F at 1.71 Å, F at 1.85 Å, BiO at 2.21 Å, half a plane of F at 2.41 Å and F at 2.67 Å beneath it as cut"]}, "method": {"name": "r²SCAN on a slab", "program": "dft"}, "notes": ["The cut isn't flat, but goes round some atoms.", "The slab's two sides differ, so its energy and stress are their means, and any pair of numbers is in the order of the terminations.", "The slab is bare and stoichiometric. A learned potential (PET-OMat) chose its cut.", "The values leave out spin–orbit coupling.", "The remaining notes are on the crystal's structure and ground state.", "With spin–orbit coupling a gap in r²SCAN is usually too narrow, so it needn't be nearer the real one than the gap without."], "caution": "Some of these results are doubtful; see the notes after them.", "structure": {"cell": {"a": 13.547, "b": 5.536, "c": 9.178, "beta": 95.73}, "sites": [["Bi", "2a", 0, 0, 0], ["Bi", "4c", 0.0693, 0.6078, 0.7119], ["Bi", "4c", 0.1251, 0.0232, 0.4206], ["Bi", "4c", 0.193, 0.5953, 0.1392], ["O", "2b", 0, 0.8096, 0.5], ["O", "4c", 0.0573, 0.8233, 0.2257], ["O", "4c", 0.107, 0.7295, 0.9499], ["F", "2b", 0, 0.3037, 0.5], ["F", "4c", 0.0578, 0.3321, 0.2169], ["F", "4c", 0.1418, 0.972, 0.6918], ["F", "4c", 0.179, 0.2434, 0.981], ["F", "4c", 0.1894, 0.6587, 0.4643], ["F", "4c", 0.2439, 0.9671, 0.2419]], "relaxed_in": "r²SCAN", "starting_structure": "a measured one from the Crystallography Open Database", "slab": {"atoms": 115, "thickness_A": 17.4, "surface_cell": {"a": 9.18, "b": 10.72, "gamma": 86.4}}}, "values": {"mean_surface_energy_J_per_m2": null, "ionisation_energy_eV": null, "electron_affinity_eV": null}, "ground_state": {"method": "r²SCAN", "program": "dft", "energy_above_hull_meV_per_atom": 0, "magnetic_order": "none"}, "notes_on_the_results": {"notes": ["As cut, the slab has an electric field inside, from a polar cut or from charge that passes between its sides, and it wasn't relaxed. Another termination of this face needn't have one. Such a field tilts a slab's levels, and makes its energy depend on its thickness. So its figures are unreliable, and none is given as a value.", "The cut breaks 16.3 Bi–F (2.30 to 2.80 Å) bonds per nm², besides 3.1 Bi–F (2.73 Å) contacts, for the two new faces together.", "The remaining notes are on the crystal's structure and ground state.", "Without spin–orbit coupling, a wide gap in r²SCAN of an oxide of Bi is typically within about 10% of the measured edge of absorption."], "on_the_method": {"known_error": "None applies, since it gives no value."}}, "run_times": {"this_property": ["The learned potential PET-OMat, first guess at the structure, which DFT may not use (23 atoms): 11 s on 4 vCPUs (AMD EPYC).", "The learned potential PET-OMat, screening and relaxations of candidate slabs, 6 runs: from 69 s (at most 128 atoms, 1 face) to 11 min (at most 128 atoms, 18 faces) on 16 vCPUs (AMD EPYC), summing to 21 min.", "r²SCAN single point, 11 runs: from 12 s (23 atoms, 54 k-points) to 7.8 min (92 atoms, 50 k-points, cell with vacuum) on 16 vCPUs (AMD EPYC), summing to 19 min.", "r²SCAN single point, 5 runs: from 23 s (23 atoms, 48 k-points) to 41 s (46 atoms, 6 k-points, cell with vacuum) on 4 vCPUs (AMD EPYC), summing to 2.7 min.", "r²SCAN relaxation in a fixed cell, 2 runs (6 k-points, cell with vacuum): 21 s (46 atoms, 6 steps) and 35 s (69 atoms, 5 steps) on 16 vCPUs (AMD EPYC).", "r²SCAN single point with band energies (69 atoms, 12 k-points, bands at 18 k-points, cell with vacuum): 77 s on 16 vCPUs (AMD EPYC).", "r²SCAN single point with band energies, 2 runs (23 atoms, bands at 1 k-point): 14 s (24 k-points) and 16 s (30 k-points) on 4 vCPUs (AMD EPYC).", "HSE06 single point with band energies (23 atoms, 24 k-points, bands at 5 k-points): 61 s on 16 vCPUs (AMD EPYC).", "HSE06 single point (46 atoms, 6 k-points, cell with vacuum): 84 s on 16 vCPUs (AMD EPYC).", "Together these used 12 vCPU-hours.", "These runs were for 7 cuts of its faces together."]}}